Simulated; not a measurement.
{"formula": "BaMnAgAs2", "space_group": "I-4m2", "property": "magnetocrystalline anisotropy and orbital moments", "method": {"name": "r²SCAN with spin–orbit coupling, in the projected form, by second variation, summed by tetrahedra", "program": "dft", "known_error": "On 20 ferromagnetic metals in our tests, given their measured structures and orders, it had the measured easy direction for 16 and the anisotropy constant within a factor of two for 10, but another order can reverse its sign. r²SCAN has no unique form for spins that can tilt. On 60 random magnets with small cells, in the DFT code but with smearing, older PAW data and coarser k-meshes, the spin–orbit part in its multicollinear form, which we trust less, differed from the projected form's by a median of 21%, and had the other sign for 6. In the projected form, second variation came within 10% of self-consistent runs for 56 of the 58 of those that had both."}, "notes": ["The anisotropy is for 0 K, and includes the dipolar energy. We haven't tested the orbital moments against measurements.", "The remaining notes are on the crystal's structure and ground state.", "r²SCAN can give a metal moments that are too large, or that the real one lacks, and can choose the wrong order."], "values": {"anisotropy_constant_MJ_per_m3": -0.27, "anisotropy_energy_meV_per_magnetic_atom": -0.2, "easy_plane_at_right_angles_to": "c", "direction_is_clear_of_the_k_point_error": true, "field_that_turns_it_out_of_the_plane_T": 1.7, "spin_magnetisation_T": 0.39, "orbital_moments_μB": {"spins along c": {"Mn": 0.012, "As": 0.006}, "spins along a": {"Mn": 0.015, "As": 0.008}}}, "structure": {"cell": {"a": 4.28, "c": 13.004}, "sites": [["Ba", "2a", 0, 0, 0], ["Mn", "2c", 0, 0.5, 0.25], ["Ag", "2d", 0, 0.5, 0.75], ["As", "4e", 0, 0, 0.3655]], "relaxed_in": "r²SCAN", "starting_structure": "a calculated one from the Open Quantum Materials Database"}, "ground_state": {"method": "r²SCAN", "program": "dft", "energy_above_hull_meV_per_atom": 60, "magnetic_order": "ferromagnetic"}, "notes_on_the_results": {"notes": ["Spin–orbit coupling is added to the collinear state by second variation. In r²SCAN the spin moments within atomic spheres are Mn 4.05, As −0.13 μB.", "The spins lie in the plane at right angles to c. Along c they cost 0.198 meV per magnetic atom more, so K = −0.266 MJ/m³, to within about 0.043 from the k-points and how they are summed.", "In meV per magnetic atom, the energy along a less that along c is made of −0.179 from spin–orbit coupling in second variation with smearing, +0.007 from removing the smearing and −0.027 from the dipolar fields between the atoms (without a sample's shape). Half the change in each element's spin–orbit energy is Ba −0.047, Mn +0.012, Ag −0.067, As −0.073. That splits what two elements cause together equally between them, and would add up to the first part if second order were exact.", "Orbital moments are means over a site's atoms, projected on orthogonalised (Löwdin) atomic orbitals, in second variation, and positive where parallel to the atom's spin.", "As a magnet it has no easy axis, and so no magnetic hardness.", "The dipolar part is summed over the spin density of the run without spin–orbit coupling. It leaves out each atom's field on itself, taking an atom to be all the points that lie nearest to it. With touching spheres as the atoms, it would be −0.023 meV per magnetic atom, in place of −0.027.", "In its projected form, r²SCAN sees the spin density only along the direction that is being tested, so a tilt of the spins away from that direction has no exchange field.", "The finest k-mesh has 3,456 points. The directions' energies are summed on it by tetrahedra, which have no smearing but converge more slowly with the k-mesh. The density, the spin and orbital moments and the elements' shares have a Gaussian smearing of 0.1 eV. The PAW data and the cutoff, of 528 eV, are the defaults of the DFT code."]}, "run_times": {"this_property": ["r²SCAN single point (5 atoms, 432 k-points, spin-polarised): 14 s on 4 vCPUs (Intel Xeon).", "NumPy and SciPy, dipolar sum over the spin density: 2 s on 4 vCPUs (Intel Xeon).", "r²SCAN single point with force-theorem magnetic anisotropy, continued from the converged state (5 atoms, 432 k-points, 3,456-point k-mesh for the non-self-consistent bands, spin-polarised): 1.7 min on 4 vCPUs (Intel Xeon).", "Together these used 7.9 vCPU-minutes."]}}